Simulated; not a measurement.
{"formula": "ZnTiO3", "space_group": "R3c", "property": "spin–orbit splittings at the band edges", "method": {"name": "r²SCAN with spin–orbit coupling", "program": "dft", "known_error": "In our tests on 11 semiconductors with no atom heavier than tellurium, r²SCAN's split-off energies were typically 5% under the measured ones (in Carrier and Wei, arXiv:cond-mat/0403409), while its gaps are usually too narrow, and its spin splittings have had only one test against measurement (Sakano et al., arXiv:1205.3005)."}, "notes": ["The bands, and so the gap, were made self-consistent with spin–orbit coupling, with no atom moved.", "Coordinates of k are in the reciprocal axes of the conventional cell.", "The remaining notes are on the crystal's structure and ground state.", "A real form can lie above another if it is made at high pressure or temperature. DFT can also misrank two forms, as r²SCAN puts rutile above anatase, and hcp Co above bcc.", "In a wide-gap oxide of Ti, V, Nb, Ta, Mo or W, the gap in r²SCAN is typically 0 to 15% below the measured edge of absorption, by our tests."], "values": {"r²SCAN_gap_without_the_coupling_eV": 3.28, "r²SCAN_gap_with_the_coupling_eV": 3.26, "valence_top_at": "Γ", "conduction_bottom_at": "near k = (0.26, 0.37, 0.99)", "valence_spin_splitting_meV": 0, "valence_spin_splitting_coefficient_α_eV_Å": "under 0.05", "conduction_spin_splitting_meV": 13}, "measured": ["Measured on ZnTiO3 (R-3): band gap 3.06 eV.", "Measured on ZnTiO3 (R-3): band gap 3.1 eV."], "structure": {"cell": {"a": 5.084, "c": 13.745}, "sites": [["Zn", "6a", 0, 0, 0], ["Ti", "6a", 0, 0, 0.2206], ["O", "18b", 0.0431, 0.3434, 0.2833]], "relaxed_in": "r²SCAN", "starting_structure": "a calculated one from the Materials Project"}, "ground_state": {"method": "r²SCAN", "program": "dft", "energy_above_hull_meV_per_atom": 35, "magnetic_order": "none"}, "notes_on_the_results": {"notes": ["Without the coupling, neither edge is a threefold level that lies clear of the other bands, so no split-off energy is given.", "Spins at the valence edge: the band's two branches lie within 1 meV of each other. Near Γ they have no splitting that is linear in k, or one with a coefficient under 0.05 eV Å.", "Spins at the conduction edge: the band's two branches lie 13 meV apart. The edge is a valley away from the k-points at which time reversal makes them meet, so it has no Rashba coefficient.", "The remaining notes are on the crystal's structure and ground state.", "Another structure of this formula, one from the Materials Project in space group R-3, lies 26 meV per atom below the crystal."]}, "run_times": {"this_property": ["r²SCAN+SOC single point with band energies (10 atoms, 108 k-points, with a search for the band edges): 31 s on 16 vCPUs (AMD EPYC)."]}}